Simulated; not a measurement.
{"formula": "KPb2Cl5", "space_group": "P2_1/c", "property": "refractive index and optical absorption", "method": {"name": "r²SCAN+rVV10 by independent particles, moved to HSE06's gap, without excitons, local fields, phonons or spin–orbit coupling", "program": "dft", "known_error": "In our tests on 54 crystals with direct gaps over 1.2 eV, it missed the refractive index measured below the gap by 3% on average, while Abbe numbers were about a quarter too high, and absorption near the edge was often only half the measured."}, "notes": ["If p, d or f levels of Pb form a band edge, spin–orbit coupling mixes them, which can brighten a weak or forbidden transition, though not one that parity forbids, and can shrink the spread between polarisations.", "The onsets share the error of HSE06's gap. In our tests on ten halides of Tl or Pb, HSE06 without spin–orbit coupling missed the measured gap by 0.3 eV on average, either way.", "In our tests on five halides of Tl or Pb, HSE06's gap with the coupling was 0.4 to 1.0 eV narrower than the measured one.", "Coordinates of k are in the reciprocal axes of the conventional cell.", "The remaining notes are on the crystal's structure and ground state.", "Without spin–orbit coupling, the gap in r²SCAN+rVV10 of a halide of Tl or Pb is typically about 10% too narrow.", "With spin–orbit coupling a gap in r²SCAN+rVV10 is usually too narrow, so it needn't be nearer the real one than the gap without."], "caution": "Some of these results are doubtful; see the notes after them.", "structure": {"cell": {"a": 8.81, "b": 7.871, "c": 12.41, "beta": 89.99}, "sites": [["K", "4e", 0.0088, 0.0514, 0.3302], ["Pb", "4e", 0.2449, 0.5689, 0.4931], ["Pb", "4e", 0.5066, 0.0122, 0.3248], ["Cl", "4e", 0.0423, 0.1787, 0.0843], ["Cl", "4e", 0.2637, 0.689, 0.7223], ["Cl", "4e", 0.2701, 0.1559, 0.8113], ["Cl", "4e", 0.2747, 0.5386, 0.9988], ["Cl", "4e", 0.4571, 0.167, 0.0978]], "relaxed_in": "r²SCAN+rVV10", "starting_structure": "a measured one from the Crystallography Open Database"}, "values": {"refractive_index_at_long_wavelengths": 2.02, "electronic_permittivity": 4.09, "refractive_index_at_589_nm": 2.09, "refractive_index_at_589_nm_by_polarisation": {"along b": 2.08, "at 20° from c": 2.08, "at 20° from a": 2.09}, "birefringence_at_long_wavelengths": 0.016, "birefringence_at_589_nm": 0.016, "abbe_number": 23, "onset_of_direct_absorption_at_1_per_μm_eV": 4.76, "onset_above_band_gap_eV": 0.17, "onset_of_direct_absorption_at_10_per_μm_eV": 4.96, "direct_absorption_at_589_nm_per_μm": 0, "efficiency_of_an_ideal_solar_cell_0.5_μm_thick_by_direct_absorption_percent": 0.0}, "ground_state": {"method": "r²SCAN+rVV10", "program": "dft", "energy_above_hull_meV_per_atom": 0, "magnetic_order": "none"}, "notes_on_the_results": {"notes": ["Every transition is moved up by 0.57 eV, which makes the least direct gap 4.73 eV, as in HSE06. The band gap in HSE06 is 4.59 eV, and without phonons nothing is absorbed between the two.", "The transition across r²SCAN+rVV10's least direct gap, at a point near k = (0.12, 0.21, 0.14), is weak: its Kane energy 2|p|²/m is 0.13 eV, as a mean over polarisations. The first transition at that point whose mean Kane energy is 1 eV or more lies 0.75 eV higher.", "Some polarisation reaches 1 per μm at 4.73 eV, and at 4.82 eV all of them do, a spread of 0.09 eV. The first polarisation lies along b and the last at 21° from a, 90° apart.", "Up to 12 eV, the mean ε₂, smoothed by 0.1 eV, has a peak of 9.2 at 6.5 eV.", "Spin–orbit coupling, which is left out, narrows the least direct gap by 0.67 eV, and may move the onsets by as much.", "The remaining notes are on the crystal's structure and ground state.", "The crystal's relaxation moved far from the starting structure.", "The ground state's band edges weren't searched for again with spin–orbit coupling, so its gap with that may be too wide."]}, "run_times": {"this_property": ["HSE06 single point with band energies (32 atoms, 8 k-points, bands at 6 k-points): 39 s on 32 vCPUs (AMD EPYC).", "r²SCAN+rVV10 single point with independent-particle optics (32 atoms, 24 k-points, 12-point k-mesh for the optics, 298 bands, k·p interpolation between the k-points): 67 s on 16 vCPUs (AMD EPYC).", "r²SCAN+rVV10 single point with independent-particle optics (32 atoms, 24 k-points, 1 k-point for the optics, 76 empty bands): 32 s on 16 vCPUs (AMD EPYC).", "Together these used 47 vCPU-minutes."]}}